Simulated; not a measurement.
{"material": "amorphous Ge₀.₉Mg₀.₁O₁.₉ on Ga₂AsP", "family": "amorphous insulators on silicon, germanium and other cubic channels", "design": {"channel": "Ga2AsP", "host": "Ge", "guest": "Mg", "share": 0.1, "nitrogen": 0}, "what": "one cell of amorphous Ge₀.₉Mg₀.₁O₁.₉", "formula": "Mg4Ge36O76", "method": "Quenched from the melt with the learned potential PET-MAD, which also gave the vibrations, and relaxed with its cell in r²SCAN (our DFT code). The gap with vibrations is from one snapshot, so its difference from the gap at rest is noisy. A gap is at Γ. It passes over one filled level for every 20 anions, and up to as many empty ones that are spread over fewer than ten atoms. The optical permittivity is from r²SCAN in VASP.", "check_against_measurements": {"summary": "This method failed its check, against internal photoemission from one group on 12 channels and photoemission from seven groups on silicon. Between channels, a change in the insulator's conduction edge over the channel's valence edge was 0.68 eV off (root mean square), where 0.5 was allowed and predicting no change gives 0.70. A change of insulator was 0.69 eV off for electrons, against 0.64, and 0.87 for holes, against 0.92. Without silica, both were about twice as far off as predicting no change. Against internal photoemission, the conduction edges of insulators other than silica lay 0.5 eV too low on silicon, on average, and 0.5 eV too high on germanium. Barriers for holes were 0.7 eV too high on average, and Al₂O₃'s and HfO₂'s on silicon 0.9 to 2.3 eV too high. Nine of the alloy channels weren't compared, SiGe among them. The channel's gap, which the barrier for electrons subtracts, is unchecked, as are the density, the permittivity and the bonds.", "properties": {}}, "caveats": ["By our own rule, a cell is partly crystallised if its cations' strongest Bragg peak is over half a perfect crystal's. Glassy ones have 0.15 to 0.4 of it, and some lie between.", "The hybrid's gaps of these glasses can miss those of real films by about 2 eV either way. Silica's is 9.9 eV against a measured 8.9 (Afanas'ev and Stesmans, 2000)."], "quench_ps": 15.0, "partly_crystallised": false, "density_g_cm3": 3.747, "optical_permittivity_zz": 2.703, "gap_ev": {"r2scan": 3.128, "hse06": 4.281, "dielectric_dependent_pbe0": 6.267, "dielectric_dependent_pbe0_with_vibrations": 5.936}, "cations": {"Ge": {"anions_around": 4.056, "median_bond_angstrom": 1.754}, "Mg": {"anions_around": 5.25, "median_bond_angstrom": 2.118}}, "largest_force_left_ev_angstrom": 0.033, "structure_from_learned_potential": {"lattice_angstrom": [[12.077, 0.0, 0.0], [0.0, 12.077, 0.0], [0.0, 0.0, 12.077]], "sites_fractional": [["O", 0.6035, 0.099, 0.3807], ["Mg", 0.3198, 0.898, 0.0544], ["O", 0.0815, 0.1558, 0.5536], ["Ge", 0.726, 0.0539, 0.4424], ["Ge", 0.6168, 0.2369, 0.8774], ["O", 0.7869, 0.8747, 0.2131], ["O", 0.1754, 0.082, 0.3433], ["Ge", 0.7804, 0.1998, 0.0793], ["Ge", 0.7086, 0.9425, 0.1132], ["O", 0.5234, 0.1234, 0.8694], ["O", 0.5547, 0.7822, 0.8584], ["O", 0.318, 0.8538, 0.6907], ["O", 0.2371, 0.4228, 0.0531], ["O", 0.9824, 0.9859, 0.1677], ["Ge", 0.6615, 0.0774, 0.6908], ["O", 0.7934, 0.7723, 0.8307], ["O", 0.5182, 0.8565, 0.3874], ["Ge", 0.0832, 0.9821, 0.0723], ["O", 0.5286, 0.0773, 0.6351], ["O", 0.9439, 0.5649, 0.592], ["O", 0.6757, 0.9442, 0.7404], ["Mg", 0.9164, 0.9521, 0.3123], ["O", 0.9519, 0.7236, 0.0601], ["Ge", 0.2657, 0.0985, 0.2327], ["O", 0.9185, 0.8581, 0.6448], ["O", 0.7865, 0.5663, 0.1415], ["Ge", 0.471, 0.5181, 0.2963], ["Ge", 0.5686, 0.4415, 0.541], ["O", 0.7351, 0.9111, 0.4143], ["Ge", 0.3314, 0.5413, 0.579], ["O", 0.3037, 0.8973, 0.4605], ["Ge", 0.6775, 0.8557, 0.8534], ["Ge", 0.337, 0.3475, 0.129], ["O", 0.1327, 0.6117, 0.9429], ["O", 0.1665, 0.2912, 0.7521], ["Ge", 0.3034, 0.2979, 0.7914], ["O", 0.3144, 0.2126, 0.9098], ["O", 0.3163, 0.8404, 0.2329], ["O", 0.5844, 0.9235, 0.194], ["O", 0.1413, 0.8518, 0.0235], ["Ge", 0.3942, 0.0937, 0.9296], ["O", 0.7067, 0.1875, 0.7749], ["Ge", 0.2509, 0.9711, 0.7388], ["O", 0.1545, 0.4829, 0.2582], ["Ge", 0.0415, 0.8969, 0.5774], ["O", 0.5557, 0.5047, 0.4085], ["Ge", 0.6598, 0.6293, 0.1734], ["Ge", 0.0662, 0.4978, 0.5951], ["O", 0.1996, 0.6548, 0.1369], ["O", 0.0044, 0.3626, 0.6165], ["O", 0.005, 0.9459, 0.4503], ["O", 0.5566, 0.3618, 0.8406], ["Ge", 0.1506, 0.535, 0.0667], ["Ge", 0.1124, 0.1895, 0.4164], ["O", 0.6958, 0.9379, 0.9726], ["O", 0.0273, 0.7774, 0.8357], ["O", 0.9569, 0.6314, 0.2852], ["O", 0.9672, 0.1768, 0.7621], ["O", 0.3934, 0.1565, 0.4692], ["Ge", 0.0655, 0.7382, 0.9678], ["O", 0.8273, 0.2752, 0.1921], ["O", 0.1304, 0.7792, 0.567], ["O", 0.5626, 0.5217, 0.1835], ["O", 0.5563, 0.2986, 0.5045], ["O", 0.217, 0.0159, 0.1243], ["O", 0.3975, 0.2791, 0.6825], ["O", 0.4239, 0.0445, 0.0603], ["O", 0.836, 0.103, 0.3572], ["O", 0.2931, 0.0922, 0.6732], ["Ge", 0.0601, 0.2391, 0.6716], ["Ge", 0.8679, 0.2483, 0.3307], ["Ge", 0.0828, 0.589, 0.336], ["O", 0.6784, 0.2696, 0.0039], ["O", 0.3515, 0.6808, 0.5528], ["O", 0.8889, 0.9747, 0.8527], ["O", 0.2171, 0.2918, 0.4225], ["O", 0.4511, 0.3539, 0.0433], ["O", 0.6254, 0.7181, 0.0645], ["Ge", 0.4091, 0.153, 0.6123], ["Ge", 0.5095, 0.2129, 0.3976], ["Ge", 0.6477, 0.8488, 0.3109], ["Mg", 0.5292, 0.0891, 0.1903], ["O", 0.6626, 0.7046, 0.2975], ["O", 0.0137, 0.2433, 0.3275], ["O", 0.3906, 0.0362, 0.2809], ["O", 0.4036, 0.6455, 0.286], ["O", 0.8828, 0.1693, 0.9844], ["O", 0.1102, 0.9675, 0.6969], ["O", 0.1794, 0.6951, 0.3553], ["O", 0.0794, 0.0633, 0.9507], ["O", 0.8209, 0.3391, 0.4252], ["O", 0.4931, 0.2375, 0.2585], ["O", 0.0115, 0.5009, 0.0985], ["Ge", 0.4593, 0.4353, 0.9186], ["Ge", 0.2787, 0.7013, 0.2464], ["Ge", 0.3904, 0.9033, 0.3464], ["Ge", 0.2317, 0.4198, 0.3652], ["O", 0.2035, 0.5117, 0.647], ["O", 0.5019, 0.5679, 0.9392], ["O", 0.3356, 0.43, 0.8422], ["O", 0.3301, 0.4889, 0.4427], ["O", 0.3601, 0.4193, 0.2582], ["O", 0.4568, 0.4904, 0.6267], ["O", 0.7524, 0.0908, 0.5776], ["Ge", 0.2732, 0.7993, 0.564], ["Ge", 0.5076, 0.708, 0.975], ["O", 0.691, 0.4674, 0.6009], ["O", 0.1023, 0.4944, 0.448], ["Ge", 0.9227, 0.6073, 0.1419], ["Mg", 0.8372, 0.4388, 0.5516], ["Ge", 0.9104, 0.8463, 0.7869], ["Ge", 0.956, 0.0978, 0.8825], ["O", 0.7014, 0.0892, 0.1358], ["O", 0.3088, 0.9825, 0.8766], ["O", 0.2665, 0.2316, 0.1765], ["O", 0.3888, 0.7594, 0.027]]}, "structure_after_r2scan": {"lattice_angstrom": [[11.931, -0.136, -0.196], [-0.136, 12.312, -0.038], [-0.196, -0.038, 11.856]], "sites_fractional": [["O", 0.6077, 0.1104, 0.3766], ["Mg", 0.3214, 0.898, 0.0532], ["O", 0.0874, 0.1587, 0.5524], ["Ge", 0.7294, 0.0597, 0.4422], ["Ge", 0.6149, 0.2358, 0.8768], ["O", 0.7876, 0.8697, 0.2114], ["O", 0.1754, 0.0903, 0.339], ["Ge", 0.7848, 0.1908, 0.0786], ["Ge", 0.7065, 0.9373, 0.1122], ["O", 0.5146, 0.1276, 0.8604], ["O", 0.5477, 0.7759, 0.8543], ["O", 0.3176, 0.8563, 0.696], ["O", 0.2416, 0.428, 0.0534], ["O", 0.9795, 0.9861, 0.1584], ["Ge", 0.6628, 0.0748, 0.6917], ["O", 0.786, 0.7737, 0.8239], ["O", 0.5173, 0.8588, 0.3911], ["Ge", 0.0841, 0.9784, 0.0675], ["O", 0.534, 0.0879, 0.6216], ["O", 0.9456, 0.5609, 0.5976], ["O", 0.6551, 0.9412, 0.7347], ["Mg", 0.9158, 0.9529, 0.3059], ["O", 0.9523, 0.7201, 0.0554], ["Ge", 0.2697, 0.1038, 0.2306], ["O", 0.914, 0.8483, 0.635], ["O", 0.7836, 0.5702, 0.1393], ["Ge", 0.4729, 0.5244, 0.3028], ["Ge", 0.5679, 0.4431, 0.5488], ["O", 0.7357, 0.9201, 0.4131], ["Ge", 0.3346, 0.5457, 0.586], ["O", 0.3024, 0.8948, 0.4638], ["Ge", 0.6698, 0.8533, 0.8477], ["Ge", 0.3398, 0.3473, 0.1307], ["O", 0.1312, 0.6116, 0.936], ["O", 0.1644, 0.2942, 0.7553], ["Ge", 0.3043, 0.2957, 0.7941], ["O", 0.3116, 0.2122, 0.9151], ["O", 0.3151, 0.8401, 0.2313], ["O", 0.5829, 0.9228, 0.1944], ["O", 0.1434, 0.8499, 0.0258], ["Ge", 0.3914, 0.0957, 0.9318], ["O", 0.7084, 0.1827, 0.7809], ["Ge", 0.248, 0.9697, 0.7403], ["O", 0.1563, 0.4843, 0.257], ["Ge", 0.0395, 0.8888, 0.5721], ["O", 0.5585, 0.5171, 0.4207], ["Ge", 0.6604, 0.6332, 0.1775], ["Ge", 0.0678, 0.4956, 0.5978], ["O", 0.1903, 0.6549, 0.1369], ["O", 0.003, 0.3611, 0.6133], ["O", 0.0081, 0.9394, 0.4429], ["O", 0.5646, 0.3637, 0.845], ["Ge", 0.1496, 0.5336, 0.0616], ["Ge", 0.12, 0.1962, 0.4155], ["O", 0.6906, 0.9365, 0.9685], ["O", 0.0244, 0.7835, 0.8346], ["O", 0.9612, 0.6286, 0.283], ["O", 0.964, 0.176, 0.7567], ["O", 0.388, 0.1529, 0.4672], ["Ge", 0.0675, 0.7359, 0.9659], ["O", 0.8339, 0.2714, 0.1899], ["O", 0.1287, 0.774, 0.567], ["O", 0.5654, 0.5235, 0.1905], ["O", 0.5432, 0.3068, 0.5013], ["O", 0.2198, 0.0182, 0.1211], ["O", 0.3962, 0.2778, 0.6834], ["O", 0.4297, 0.0464, 0.0622], ["O", 0.8432, 0.1063, 0.3606], ["O", 0.2969, 0.0907, 0.6823], ["Ge", 0.0576, 0.2402, 0.6693], ["Ge", 0.8709, 0.2498, 0.3331], ["Ge", 0.0878, 0.5873, 0.3376], ["O", 0.6755, 0.2581, 0.0102], ["O", 0.3563, 0.6839, 0.5673], ["O", 0.8779, 0.9763, 0.8337], ["O", 0.2266, 0.2982, 0.4276], ["O", 0.4558, 0.356, 0.0479], ["O", 0.6224, 0.723, 0.0696], ["Ge", 0.4076, 0.1535, 0.6134], ["Ge", 0.5035, 0.2133, 0.3965], ["Ge", 0.6451, 0.8491, 0.3138], ["Mg", 0.5354, 0.0875, 0.1947], ["O", 0.6629, 0.708, 0.3044], ["O", 0.0183, 0.2559, 0.3314], ["O", 0.3911, 0.0349, 0.2826], ["O", 0.4081, 0.648, 0.278], ["O", 0.8846, 0.1645, 0.9804], ["O", 0.1069, 0.9652, 0.6921], ["O", 0.1889, 0.6911, 0.3599], ["O", 0.0771, 0.0531, 0.9407], ["O", 0.8167, 0.3353, 0.427], ["O", 0.481, 0.2325, 0.254], ["O", 0.0078, 0.5001, 0.0902], ["Ge", 0.4664, 0.435, 0.922], ["Ge", 0.2799, 0.7022, 0.2445], ["Ge", 0.3879, 0.9055, 0.3492], ["Ge", 0.2358, 0.4225, 0.3655], ["O", 0.2073, 0.512, 0.6524], ["O", 0.5055, 0.5676, 0.9431], ["O", 0.3399, 0.4263, 0.8434], ["O", 0.3308, 0.5027, 0.4435], ["O", 0.3642, 0.4193, 0.2638], ["O", 0.4589, 0.4913, 0.636], ["O", 0.759, 0.0878, 0.5829], ["Ge", 0.2734, 0.7966, 0.5671], ["Ge", 0.5031, 0.7068, 0.975], ["O", 0.6942, 0.4563, 0.6136], ["O", 0.1024, 0.4926, 0.4492], ["Ge", 0.9237, 0.6056, 0.1369], ["Mg", 0.8384, 0.4338, 0.5566], ["Ge", 0.905, 0.8453, 0.7799], ["Ge", 0.9517, 0.0937, 0.8751], ["O", 0.7085, 0.0813, 0.138], ["O", 0.3043, 0.9826, 0.8824], ["O", 0.2607, 0.2345, 0.1724], ["O", 0.3842, 0.7577, 0.0252]]}, "run_times": ["r²SCAN and HSE06 on the channel's crystal in our DFT code (8 atoms): 49 s on 16 vCPUs (AMD EPYC).", "melt, quench and vibrations of the glass with PET-MAD, 6 runs (116 atoms): 2,576 to 3,053 s each on 4 vCPUs (AMD EPYC).", "r²SCAN relaxation of the glass in our DFT code, 6 runs (116 atoms): 198 to 528 s each on 16 vCPUs (AMD EPYC, Intel Xeon).", "levels of the glass in our DFT code, once with HSE06 and twice with dielectric-dependent PBE0, 6 runs (116 atoms): 455 to 645 s each on 16 vCPUs (AMD EPYC).", "melt and quench of the insulator on the channel with PET-MAD, 10 runs (239 atoms): 1,155 to 1,737 s each on 16 vCPUs (AMD EPYC).", "r²SCAN relaxation of the stack in our DFT code, 10 runs (239 atoms): 249 to 513 s each on 16 vCPUs (AMD EPYC, Intel Xeon)."]}